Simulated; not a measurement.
{"defect": "a vacancy of O", "place": "0.6 Å into the amorphous SiO₂ from interface 2, the C face, (000-1), of 4H-SiC under SiO₂", "stack": "SiO₂ on the polar faces of 4H-SiC (model 3)", "series": ["the O vacancy in a stack of SiO₂ on the polar faces of 4H-SiC (model 3), by its depth at interface 2, the C face, (000-1), of 4H-SiC under SiO₂"], "model": "The clean cell has 280 atoms and is 11.1 × 11.1 Å in the plane. It repeats 15 Å of 4H-SiC and 12 Å of amorphous SiO₂, with no vacuum. In the plane the 4H-SiC has r²SCAN's lattice constant (a = 3.078 Å). The film is one small, fully bonded network of about 2.2 g/cm³, which stands in for the glass. Interface 1 has 11 Si–O bonds to the film, with one C adatom on a hollow between three Si (the H3 site). Interface 2 has six C–Si and three C–O bonds to the film. The cell is one of 48 networks that were annealed by switching bonds under a model of springs, with eight H atoms on chosen sorts of site. The learned potential PET-MAD relaxed the lowest, and r²SCAN chose among eight for a low energy, a clean gap, a small field in the channel and a usual density. The cell was aged until 47 anneals and pushes with PET-MAD proposed nothing that r²SCAN put 0.01 eV lower. r²SCAN then relaxed its atoms and its period. A real interface has many local structures, and this is only one.", "method": "Plane-wave PAW DFT in our DFT code, with waves that fade out about a cutoff of 510 eV and end at 561, the one k-point (¼, ¼, ¼) and 0.01 eV of Gaussian smearing. The meta-GGA r²SCAN and the screened hybrid HSE06 each relaxed all the atoms, at a fixed lattice. The learned potential PET-MAD, which knows no charge, relaxed 48 starts near this site and proposed 10 forms. Rough neutral single points, and then the relaxed states' orbitals, suggested which charges could be stable with the Fermi level between about -1.6 and 4.7 eV on HSE06's scale below. No charge past ±4 was tried, nor past ±2 in a cell that differs from the clean one only by an O atom or an added H. r²SCAN relaxed the likeliest forms, and some that were built by rule, with the charge +2, +1, 0, −1 or −2. In each charge that it held, it also relaxed any new form among the lowest two that another learned potential found from those forms and 32 or more distortions. That search had two rounds, whose starts and forms are counted together, repeats included. The second had more and other distortions, and handed up to twice as many forms to r²SCAN. HSE06 relaxed the lowest of them and further starts, with the charge +2, +1 or 0. Each charge's lowest state was then solved again, in every functional, with a free spin and a search for lower electronic states. A charge counts only if it stays at the defect. Its periodic images are removed by this study's own solution of Komsa and Pasquarello's model, with a Gaussian charge and a fitted dipole between layers of calculated permittivity, lined up at the far atoms. As a check, HSE06 relaxed each state again in a cell of twice the area, without that search. A layer's band edges are calculated apart, in the same functional on a k-mesh, and lined up by the potential at its inner atoms. They are the bulk material's, and lack a thin layer's confinement, though a monolayer's are those of the lone sheet. A crystal's have r²SCAN's shift from spin–orbit coupling, which nothing else has, and a glass's lie in the tails of its bands. No energy has vibrations or temperature.", "known_errors": "Against 10 measured levels of dangling bonds at Si and SiC under SiO₂, HSE06 was 0.58 eV off on average (28% of the gap). That failed our check, as it did no better between like cases than predicting no change. On Si its +1/0 levels were on average 0.31 eV too low (28%), and its 0/−1 levels 0.13 eV too high (12%). On SiC those of a C adatom over a second-layer C, which may not be the measured centre, were 2.01 eV too high (62%). On the hollow site, which was tried afterwards, its +1/0 level was 0.43 eV too low (13%), and its 0/−1 level 0.92 eV too high (28%). Against 46 measured levels of main-group defects in bulk crystals, placed in the middle of such stacks' channels, HSE06 gave a value for 43, and was 0.13 eV off on average (7% of the gap). That missed our marks, but beat predicting no change between like cases. Against 24 measured levels of transition metals placed likewise, HSE06 was 0.18 eV off on average (13% of the gap). That passed our check. Against 9 measured levels in insulators, which are less surely assigned, HSE06 gave a value for 7, and was 0.54 eV off on average (8% of the insulator's calculated gap), mostly too low. That missed our marks, but beat predicting no change between like cases. Against 36 measured valence offsets at insulators, HSE06 was 0.73 eV off on average (36% of their size), mostly too low. That missed our marks, but beat predicting no change between like cases. HSE06's isotropic hyperfine couplings were a median of 22% from 9 measured ones. That missed our marks, but beat predicting no change between like cases. This stack's HSE06 barrier for holes from 4H-SiC into amorphous SiO₂, at its (0001) face, is 0.30 eV (11%) under the median of 4 laboratories' measurements, which span 1.1 eV. This stack's HSE06 barrier for electrons from the valence edge of 4H-SiC into amorphous SiO₂, at its (0001) face, is 1.05 eV (18%) under one laboratory's measurement. A 4×4 k-mesh moved r²SCAN's formation energies of seven defects by up to 0.03 eV (about 1%) in a stack on Si that is 12 Å wide, and a Si vacancy's by 0.18 eV (about 5%) in one of 11 Å. The search for forms had one round unless the method says two, and it can miss a lower one, above all in a glass. After one round, a harder search put some charge over 0.1 eV lower in r²SCAN in 18 of 70 random defects, by 0.55 eV on average (19% of those formation energies) and up to 1.3. After two, a third round did so in 8 of 50 others, by 0.47 eV on average (23% of those formation energies) and up to 1.0. A state with fewer than two unpaired electrons had our DFT code's light search for lower electronic states, and its standard one lowered none of 180 such states. In 139 defects, VASP's r²SCAN levels on the same structures differed by 0.02 eV on average (0.8% of the first layer's HSE06 gap).", "notes": ["A cell of twice the area moves HSE06's energy of charge +2 by +0.20 eV and 0 by -0.19 eV, so the values aren't converged to better than that.", "The defect may have further levels in its own layer's wider gap, since a charge whose orbital lies in the bands of 4H-SiC can't be kept on it here.", "At a level outside the gap of 4H-SiC, one of the two charges would in time give its carrier to those bands. It stays at the defect here, since this thin cell's gap is wider or its own atoms hold it."], "conventions": "Edges, levels and orbitals count from each functional's own valence edge of 4H-SiC, where that layer comes nearest to the defect. A formation energy has the Fermi level there, and exchanges atoms with O₂ molecules. Atoms keep their numbers in the clean stack. The near atoms' places count from the defect's centre, with z across the layers. Each is at its periodic image nearest that, so a bond may cross the cell's edge. An IAO charge is an atom's charge in our DFT code's intrinsic atomic orbitals. A distortion includes any shift of whole layers against each other, which so small a cell can exaggerate.", "the_site_in_the_clean_stack_in_HSE06": {"atoms": [{"atom": "O222", "bonds_angstrom": ["C 1.448", "Si 1.608"], "bond_angles_degrees": [132.0], "iao_charge": -0.68}], "distances_between_its_neighbours_angstrom": [2.79]}, "band_edges_eV": {"HSE06": {"4H-SiC": {"valence": 0.0, "conduction": 3.13}, "amorphous SiO₂": {"valence": -2.62, "conduction": 4.85}}, "HISS": {"4H-SiC": {"valence": 0.0, "conduction": 3.67}, "amorphous SiO₂": {"valence": -2.98, "conduction": 5.56}}, "TASK": {"4H-SiC": {"valence": 0.0, "conduction": 2.96}, "amorphous SiO₂": {"valence": -2.41, "conduction": 6.08}}, "r²SCAN": {"4H-SiC": {"valence": 0.0, "conduction": 2.6}, "amorphous SiO₂": {"valence": -2.2, "conduction": 4.17}}, "G₀W₀ from HSE06, in the bulk crystal, on HSE06's scale, with no like correction to the defect's levels": {"known_error": "G₀W₀'s edges aren't shown to be better than the hybrids'. It has no vertex terms or vibrations, its gap of Si is 1.41 eV, or 26% over the 1.12 measured at room temperature, and a start from r²SCAN made seven crystals' gaps 6 to 15% narrower.", "4H-SiC": {"valence": -0.68, "conduction": 3.01}}}, "lowest held charges as the Fermi level rises through the gap of 4H-SiC": {"HSE06": ["0"], "HISS": ["0"], "TASK": ["0"], "r²SCAN": ["0"]}, "charge_transition_levels": [{"charges": "+2/+1", "eV": {"HSE06": -0.3, "HISS": -0.32}, "against 4H-SiC": {"under the valence edge": ["HSE06", "HISS"]}, "in_HSE06": {"both_charges_can_be_the_lowest": false, "mass_weighted_distortion_angstrom_root_u": 1.0, "from the edges of 4H-SiC, eV": {"over_valence": -0.3, "under_conduction": 3.44}, "from the edges of amorphous SiO₂, eV": {"over_valence": 2.32, "under_conduction": 5.16}, "at the fixed atoms of charge +2": {"vertical_level_eV": 0.1, "relaxation_energy_eV": 0.4}, "eV in a cell of twice the area": -0.42}}, {"charges": "+2/0", "eV": {"HSE06": -0.99, "HISS": -0.88}, "against 4H-SiC": {"under the valence edge": ["HSE06", "HISS"]}, "in_HSE06": {"both_charges_can_be_the_lowest": true, "mass_weighted_distortion_angstrom_root_u": 12.1, "note": "The two charges differ in their bonds, so the distortion and any relaxation energy include that rebonding, which may have a barrier.", "from the edges of 4H-SiC, eV": {"over_valence": -0.99, "under_conduction": 4.12}, "from the edges of amorphous SiO₂, eV": {"over_valence": 1.63, "under_conduction": 5.84}, "eV in a cell of twice the area": -1.18}}, {"charges": "+1/0", "eV": {"HSE06": -1.67, "HISS": -1.44, "TASK": -1.75, "r²SCAN": -1.95}, "against 4H-SiC": {"under the valence edge": ["HSE06", "HISS", "TASK", "r²SCAN"]}, "in_HSE06": {"both_charges_can_be_the_lowest": false, "mass_weighted_distortion_angstrom_root_u": 11.8, "note": "The two charges differ in their bonds, so the distortion and any relaxation energy include that rebonding, which may have a barrier.", "from the edges of 4H-SiC, eV": {"over_valence": -1.67, "under_conduction": 4.8}, "from the edges of amorphous SiO₂, eV": {"over_valence": 0.95, "under_conduction": 6.52}, "at the fixed atoms of charge +1": {"vertical_level_eV": 2.08, "relaxation_energy_eV": 3.75}, "eV in a cell of twice the area": -1.94}}], "U = E(q+1) + E(q−1) − 2E(q), in eV, by q": {"+1": {"HSE06": -1.36, "HISS": -1.12}}, "charge_states": [{"charge": "+2", "formation_energy_eV": {"HSE06": 3.99, "HISS": 4.05}, "in_HSE06": {"net_spin_moment_mu_B": 0, "atoms": [{"atom": "C15", "bonds_angstrom": {"Si29": 1.865, "Si30": 1.866, "Si28": 1.876}, "bond_angles_degrees": [117.0, 118.6, 119.0], "iao_charge": -0.59, "iao_charge_in_the_clean_stack": -0.58}, {"atom": "Si201", "bonds_angstrom": {"O245": 1.577, "O237": 1.589, "O266": 1.622, "O268": 1.808}, "bond_angles_degrees": [87.3, 107.6, 108.9, 111.9, 113.3, 121.9], "iao_charge": 1.83, "iao_charge_in_the_clean_stack": 1.81}], "distances_across_the_defect_angstrom": {"C15–Si201": 3.94}, "new_bonds_angstrom": {"Si201–O268": 1.81}, "largest_move_of_a_host_atom_angstrom": {"within 5 Å": 0.91, "beyond": 0.39}, "localised_orbitals": [{"eV": 0.09, "spin": "both", "filling": 0.0, "share_on_the_near_atoms": 0.64, "largest_shares": {"C15": 0.51}}], "included_correction_for_periodic_images_eV": 0.46, "near_atoms_angstrom": {"C15": [-0.36, -0.4, 1.69], "O245": [-1.91, -0.59, -1.25], "Si30": [1.42, 0.11, 1.91], "O251": [-0.09, 2.01, -1.28], "O266": [0.19, -2.08, -1.36], "Si201": [-0.72, -1.02, -2.18], "Si29": [-1.7, 0.88, 1.95], "O237": [0.24, 0.04, -2.87], "H185": [2.62, -1.2, 0.23], "C1": [1.86, 1.8, 1.29], "Si200": [0.92, 1.47, -2.41], "Si215": [-1.42, 2.6, -0.6], "Si28": [-0.83, -2.19, 1.97], "C6": [-1.24, 2.55, 1.25], "C4": [2.6, -1.18, 1.33], "Si202": [-3.16, 0.29, -0.59], "H188": [0.48, -3.34, 0.31], "O268": [-1.17, -2.39, -3.28]}}, "change of HSE06's formation energy in a cell of twice the area, eV": 0.2}, {"charge": "+1", "formation_energy_eV": {"HSE06": 3.69, "HISS": 3.73, "r²SCAN": 4.06}, "in_HSE06": {"net_spin_moment_mu_B": 1, "atoms": [{"atom": "C15", "bonds_angstrom": {"Si29": 1.839, "Si30": 1.847, "Si28": 1.855}, "bond_angles_degrees": [114.0, 115.1, 115.8], "iao_charge": -0.84, "iao_charge_in_the_clean_stack": -0.58}, {"atom": "Si201", "bonds_angstrom": {"O245": 1.568, "O237": 1.59, "O266": 1.618, "O268": 1.831}, "bond_angles_degrees": [86.7, 108.8, 109.9, 110.0, 112.6, 122.8], "iao_charge": 1.83, "iao_charge_in_the_clean_stack": 1.81}], "distances_across_the_defect_angstrom": {"C15–Si201": 3.75}, "new_bonds_angstrom": {"Si201–O268": 1.83}, "largest_move_of_a_host_atom_angstrom": {"within 5 Å": 0.89, "beyond": 0.39}, "hirshfeld_spins": {"C15": 0.6}, "hyperfine_couplings_MHz": [{"atom": "C15", "isotope": "C-13", "isotropic": 93.1, "principal_values": [29.0, 29.2, 221.0]}, {"atom": "Si29", "isotope": "Si-29", "isotropic": 32.1, "principal_values": [30.8, 31.5, 33.9]}, {"atom": "Si30", "isotope": "Si-29", "isotropic": 31.5, "principal_values": [30.2, 30.9, 33.4]}, {"atom": "Si28", "isotope": "Si-29", "isotropic": 30.9, "principal_values": [29.9, 30.0, 32.6]}], "localised_orbitals": [{"eV": 1.97, "spin": "down", "filling": 0.0, "share_on_the_near_atoms": 0.75, "largest_shares": {"C15": 0.55}}], "included_correction_for_periodic_images_eV": 0.11, "near_atoms_angstrom": {"C15": [-0.37, -0.4, 1.51], "Si30": [1.37, 0.09, 1.91], "O251": [-0.1, 2.03, -1.3], "O245": [-1.96, -0.61, -1.3], "Si201": [-0.72, -1.03, -2.16], "O266": [0.18, -2.1, -1.36], "Si29": [-1.67, 0.84, 1.94], "O237": [0.24, 0.04, -2.85], "H185": [2.61, -1.2, 0.24], "C1": [1.85, 1.8, 1.29], "Si200": [0.92, 1.47, -2.39], "Si28": [-0.82, -2.14, 1.95], "Si215": [-1.43, 2.59, -0.58], "C6": [-1.24, 2.54, 1.26], "C4": [2.6, -1.18, 1.34], "Si202": [-3.17, 0.28, -0.58], "H188": [0.49, -3.35, 0.31], "O268": [-1.16, -2.4, -3.28]}}, "change of HSE06's formation energy in a cell of twice the area, eV": 0.08}, {"charge": "0", "formation_energy_eV": {"HSE06": 2.02, "HISS": 2.3, "r²SCAN": 2.11}, "in_HSE06": {"net_spin_moment_mu_B": 0, "atoms": [{"atom": "C15", "bonds_angstrom": {"Si30": 1.897, "Si201": 1.913, "Si28": 1.926, "Si29": 1.933}, "bond_angles_degrees": [103.7, 104.8, 107.1, 109.2, 114.1, 117.3], "iao_charge": -1.07, "iao_charge_in_the_clean_stack": -0.58}, {"atom": "Si201", "bonds_angstrom": {"O266": 1.613, "O245": 1.617, "O237": 1.634, "C15": 1.913}, "bond_angles_degrees": [95.7, 103.3, 104.8, 114.6, 117.3, 120.7], "iao_charge": 1.64, "iao_charge_in_the_clean_stack": 1.81}], "distances_across_the_defect_angstrom": {"C15–Si201": 1.91}, "new_bonds_angstrom": {"C15–Si201": 1.91}, "largest_move_of_a_host_atom_angstrom": {"within 5 Å": 0.95, "beyond": 0.28}, "included_correction_for_periodic_images_eV": 0.0, "near_atoms_angstrom": {"Si201": [-0.31, -0.72, -0.74], "C15": [-0.3, -0.41, 1.15], "O237": [0.72, 0.07, -1.73], "O245": [-1.87, -0.57, -1.13], "Si30": [1.39, 0.12, 1.83], "O266": [0.09, -2.2, -1.24], "Si29": [-1.6, 0.83, 1.85], "O251": [-0.02, 2.4, -1.3], "Si200": [1.03, 1.57, -2.18], "C1": [1.9, 1.85, 1.25], "H185": [2.67, -1.2, 0.22], "Si28": [-0.78, -2.11, 1.9], "C6": [-1.22, 2.58, 1.24], "Si215": [-1.43, 2.7, -0.61], "C4": [2.63, -1.16, 1.31], "Si202": [-3.13, 0.31, -0.58], "H188": [0.52, -3.37, 0.3]}}, "change of HSE06's formation energy in a cell of twice the area, eV": -0.19}], "to_add_to_HSE06's_formation_energies_eV": {"with O from amorphous SiO₂ that is in equilibrium with the element Si": -4.29}, "charges_tried_and_not_held": {"TASK": {"+2": "a hole lay in the stack's own filled states, wholly or in part"}, "r²SCAN": {"+2": "a hole lay in the stack's own filled states, wholly or in part", "−1": "an electron lay in the stack's own empty states, wholly or in part", "−2": "an electron lay in the stack's own empty states, wholly or in part"}}, "agreement_of_the_functionals": {"formation_energies_of_one_sign": "3 of 3"}, "run_times": ["r²SCAN relaxation in our DFT code, 14 runs (279 to 280 atoms): 40 to 709 s each on 16 vCPUs (AMD EPYC, AMD EPYC 9755, Intel Xeon, Intel Xeon 6975P-C).", "search of the defect's forms with the learned potential PET-MAD, 2 runs (279 atoms): 251 to 389 s each on 16 vCPUs (Intel Xeon).", "r²SCAN single point with a search for lower states in our DFT code, 5 runs (279 to 280 atoms): 90 to 464 s each on 16 vCPUs (AMD EPYC, AMD EPYC 9755, Intel Xeon).", "r²SCAN rough single points on the proposed forms in our DFT code, 2 runs (279 atoms): 60 to 128 s each on 16 vCPUs (Intel Xeon).", "relaxations with a learned potential, and not DFT, 6 runs (279 atoms): 8 to 16 s each on one shared H100.", "HSE06 relaxation in our DFT code, 4 runs (279 to 280 atoms): 263 to 1,011 s each on 16 vCPUs (AMD EPYC, Intel Xeon).", "HSE06 single point with a search for lower states in our DFT code (280 atoms): 31 s on one H200.", "HSE06 single point with a search for lower states in our DFT code, 5 runs (279 atoms): 29 to 40 s each on one H100.", "HISS single point with a search for lower states in our DFT code, 3 runs (279 atoms): 44 to 58 s each on one H100.", "HISS single point with a search for lower states in our DFT code (280 atoms): 70 s on one H200.", "TASK single point with a search for lower states in our DFT code, 3 runs (279 atoms): 13 to 30 s each on one H100.", "TASK single point with a search for lower states in our DFT code (280 atoms): 89 s on 16 vCPUs (AMD EPYC).", "r²SCAN relaxation in our DFT code (280 atoms): 11 s on one H100.", "HSE06 relaxation in our DFT code (560 atoms): 70 s on one H200.", "HSE06 relaxation in our DFT code, 3 runs (559 atoms): 34 to 66 s each on one H100."]}